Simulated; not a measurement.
{"film": "amorphous Y₂Si₂O₇", "guest": "Sc", "charge": "+3", "method": "Plane-wave PAW DFT in our DFT code, at Γ, in fixed periodic cells with one added atom of the guest. Many starts were proposed by a learned potential, and r²SCAN found every structure here, with a cutoff of 330 eV, coarse grids and a held total spin. Energies are single points at those structures, with a free spin and the program's search for lower electronic states, in r²SCAN, r²SCAN+rVV10 and PBEsol at 570 eV, and in HSE06 and DD-PBE0 at 510 eV. (The cutoffs are smooth, and the program's warnings quote their upper ends, 10% higher.) Another method may prefer another site, spin or path than r²SCAN's. DD-PBE0 is PBE0 with 1/ε∞ of exact exchange, here 0.32. A full shell with a wide gap was tested for a magnetic state only in r²SCAN. There is no spin–orbit coupling, and no thermal or zero-point term. A cell's highest filled and lowest empty Kohn–Sham levels are given where they lie at the guest, shifted for its images, which can put them outside the gap.", "cells": "The film is modelled by 5 periodic cells, with no surface, which were chosen from 8 for a low energy and a wide gap. They were quenched from the melt, with springs to keep hot anions from pairing: 5 by the learned potential NEP89, under 1 GPa, at a median of about 9 K/ps. The learned potential PET-MAD-S 1.6 then annealed each briefly and kept whichever of 210 or more local disturbances lowered it, and r²SCAN+rVV10 relaxed it to zero stress. This record uses 2 of them.", "check_against_measurements": "This film and charge haven't been checked. In the method's main check, which it missed, singly charged ions' barriers in SiO₂ and As₂Se₃ were about a quarter too low. Six looser comparisons were from 56% too low to 31% too high, and four disputed or doubtful measurements were missed by factors of 2 to 9.", "known_errors": "Cells' barriers scatter by a median 21% of their mean. A missed chain leaves a barrier too high, and a missed site too low. Searched twice as hard from another seed, 11 barriers under 2.8 eV moved by a mean of 7% (37% at worst). Higher ones are usually too high: 11 moved by a mean of 12% (39% at worst), mostly downwards. The RPA, at r²SCAN's structures, differed from 113 full shells' barriers by a mean of 4%, and VASP's r²SCAN from 14 barriers by 1%. In cells four times as large, 9 barriers at charge +1 moved by a mean of 1.4%, and 3 other saddles weren't found again. Real films have rarer and deeper traps, and other defects, than a few small cells do.", "film_alone": {"atoms_in_a_cell": {"O": 70, "Si": 20, "Y": 20}, "density_g_per_cm3": 4.04, "r²SCAN_permittivity_at_Γ_as_a_median_of_three_cells": {"static": 10.99, "optical": 3.09}, "gap_at_Γ_eV": {"r²SCAN": 4.9, "r²SCAN+rVV10": 4.79, "PBEsol": 4.26, "HSE06": 6.02, "DD-PBE0": 7.46}}, "definitions": "A cell's barrier is the highest top on the lowest chain of hops found that takes the guest from its lowest site to a site at least 10 Å away, and counts from the lowest site. The search, in r²SCAN, pulled the guest from the low sites in many directions, ran elastic bands between some of them, converged the saddles that mattered, and relaxed to both sides of each. The other methods were run only at the first site and r²SCAN's one or two highest tops, so they can miss their own highest. It's that atom's own barrier, with no field and no other defect. The charge is the whole cell's, and the barrier has no correction for its images. The film's strain energy is that of its atoms as they stand, with the guest taken away, over the untouched film. Its lasting change compares the last site with the first, each emptied and relaxed. Two of the film's atoms count as bonded up to 0.33 Å over their covalent radii's sum, unless both are Si, Ge, B or P and they share two or more N, O or C neighbours. A bond is listed as broken or made only if their distance also changes by over 0.5 Å, and a metal's contacts with metals, Si or Ge aren't listed.", "this_charge's_mean_energy_over_the_stablest_at_mid-gap_eV": {"r²SCAN": 0.0, "HSE06": 0.0}, "methods_spread_percent_of_r²SCAN's": 11, "methods_agree_on_the_cells'_order": true, "rates": {"about": "log₁₀ of the rate a second of such a move, from each method's mean barrier, with an assumed prefactor of 10¹³ a second, no field, and the film and the charge unchanged. An error of 0.2 eV is 1.5 powers of ten at 400 °C.", "100 °C": {"r²SCAN": -48.5, "r²SCAN+rVV10": -48.3, "PBEsol": -44.1, "HSE06": -49.5, "DD-PBE0": -50.7, "r²SCAN's_slowest_and_fastest_cells": [-49.0, -48.0]}, "400 °C": {"r²SCAN": -21.1, "r²SCAN+rVV10": -21.0, "PBEsol": -18.7, "HSE06": -21.7, "DD-PBE0": -22.3, "r²SCAN's_slowest_and_fastest_cells": [-21.4, -20.8]}}, "by_cell": {"cell 1": {"search": "22 paths that a learned potential proposed, 817 pulls (36 of them drawing together atoms of the film that had lost a bond) and 17 bands met 405 sites and 131 converged saddles, in 38,808 force calls, of which the last 7,299 gained little or nothing. It had gone on from a lower site that was found after it first ended.", "r²SCAN": {"lowest_site": {"film's_bonds_changed": {"broken": {"Y–O": 10, "Si–O": 1}, "made": {"Y–O": 5, "Si–O": 1}}, "neighbours_Å": "O 1.94, O 2.07, O 2.09, O 2.14, O 2.17", "guest's_Bader_charge_e": 2.09, "cell's_moment_μB": 0, "film's_strain_energy_eV": 5.05, "atoms_within_3.6_Å_of_the_guest_xyz": "O 1.87 0.30 -0.38; O -0.66 -0.88 1.76; O -0.52 0.44 -1.98; O -0.07 2.13 0.18; O 0.80 -2.00 -0.28; O -2.63 1.42 0.49; Si -1.62 2.60 0.01; Y 2.13 2.49 -0.62; O 2.46 0.12 2.26; Y 2.29 -0.63 -2.41; Y 2.98 -1.49 0.74; Si -1.17 1.74 -2.70; Si 0.48 -3.07 -1.47; Y -1.45 -3.03 1.00; Y -2.58 0.31 2.41"}, "highest_top": {"distance_from_the_lowest_site_Å": 4.8, "film's_bonds_changed_since_then": {"broken": {"Y–O": 12, "Si–O": 1}, "made": {"Y–O": 13, "Si–O": 1}}, "neighbours_Å": "O 1.97, O 2.02, O 2.12, O 2.32, O 2.51, O 2.52", "guest's_Bader_charge_e": 2.09, "cell's_moment_μB": 0, "lowest_empty_level": {"over_the_film's_valence_edge_eV": 3.81, "share_on_the_guest": 0.69}, "film's_strain_energy_eV": 8.73, "atoms_within_3.6_Å_of_the_guest_xyz": "O 1.59 0.59 -1.00; O -1.86 0.73 -0.32; O -0.74 -1.98 0.02; O -0.64 0.02 2.24; O -0.82 -0.58 -2.30; O 1.67 -0.80 1.71; Si -1.84 0.68 -1.94; Si 0.86 0.02 2.91; Si -0.77 -2.51 -1.55; Y -1.97 -1.84 1.95; O 0.75 -2.66 -1.98; Y 3.06 -1.11 -1.12; O -1.22 2.05 -2.50"}, "hops": [{"top_eV": 3.45, "neighbours_at_the_top_Å": "O 1.92, O 1.95, O 2.19, O 2.29, O 2.31, O 2.55, O 2.69", "next_site_eV": 1.79, "neighbours_there_Å": "O 1.92, O 2.05, O 2.06, O 2.07, O 2.15, O 2.49", "guest_moves_Å": 4.0, "film's_largest_move_Å": 2.9, "lesser_sites_passed": 3}, {"top_eV": 3.59, "neighbours_at_the_top_Å": "O 1.90, O 1.95, O 2.02, O 2.36, O 2.91", "next_site_eV": 2.09, "neighbours_there_Å": "O 2.01, O 2.02, O 2.12, O 2.16, O 2.17", "guest_moves_Å": 2.3, "film's_largest_move_Å": 1.2, "lesser_sites_passed": 3}, {"top_eV": 4.59, "neighbours_at_the_top_Å": "O 1.97, O 2.02, O 2.12, O 2.32, O 2.51, O 2.52", "next_site_eV": 1.18, "neighbours_there_Å": "O 1.96, O 2.15, O 2.17, O 2.18, O 2.21, O 2.34", "guest_moves_Å": 4.0, "film's_largest_move_Å": 1.8, "lesser_sites_passed": 4}, {"top_eV": 4.47, "neighbours_at_the_top_Å": "O 1.94, O 2.02, O 2.09, O 2.25, O 2.44, O 2.73, O 2.74", "next_site_eV": 2.66, "neighbours_there_Å": "O 2.00, O 2.07, O 2.08, O 2.22, O 2.25, O 2.27", "guest_moves_Å": 3.9, "film's_largest_move_Å": 1.5, "lesser_sites_passed": 12}, {"top_eV": 3.87, "neighbours_at_the_top_Å": "O 1.99, O 2.12, O 2.16, O 2.18, O 2.32, O 2.50, O 2.52, O 2.87", "next_site_eV": 2.45, "neighbours_there_Å": "O 1.98, O 2.09, O 2.14, O 2.25, O 2.29, O 2.38, O 2.89", "guest_moves_Å": 1.3, "film's_largest_move_Å": 1.1, "lesser_sites_passed": 2}, {"top_eV": 4.08, "neighbours_at_the_top_Å": "O 1.93, O 2.05, O 2.05, O 2.06, O 2.13", "next_site_eV": 3.82, "neighbours_there_Å": "O 1.98, O 2.04, O 2.12, O 2.13, O 2.15, O 2.32", "guest_moves_Å": 2.0, "film's_largest_move_Å": 1.8}], "film's_bonds_changed_at_the_end": {"broken": {"Y–O": 18, "Si–O": 3}, "made": {"Y–O": 22, "Si–O": 3}}, "lasting_change_in_the_film_eV": 3.52}}, "cell 2": {"search": "6 paths that a learned potential proposed, 1024 pulls (29 of them drawing together atoms of the film that had lost a bond) and 22 bands met 333 sites and 91 converged saddles, in 40,635 force calls, of which the last 14,520 gained little or nothing. It had gone on from a lower site that was found after it first ended.", "r²SCAN": {"lowest_site": {"film's_bonds_changed": {"broken": {"Y–O": 20, "Si–O": 1}, "made": {"Y–O": 20, "Si–O": 2}}, "neighbours_Å": "O 2.03, O 2.07, O 2.08, O 2.12, O 2.21, O 2.51", "guest's_Bader_charge_e": 2.15, "cell's_moment_μB": 0, "lowest_empty_level": {"over_the_film's_valence_edge_eV": 3.72, "share_on_the_guest": 0.58}, "film's_strain_energy_eV": 3.9, "atoms_within_3.6_Å_of_the_guest_xyz": "O 1.94 0.13 -0.58; O -1.74 -0.02 -1.12; O 0.17 -1.91 -0.81; O 0.07 -0.73 1.99; O -0.57 1.81 1.14; O -0.06 2.11 -1.36; Si -0.52 2.94 -0.03; O -2.00 -2.14 1.07; Si -1.21 -1.66 2.40; Si -3.22 0.17 -0.47; Y -0.48 -1.48 -2.94; Si 2.96 1.35 -0.98; Si 0.89 -3.35 -0.53; Y 1.27 0.89 3.17; O -3.26 0.94 0.98"}, "highest_top": {"distance_from_the_lowest_site_Å": 9.8, "film's_bonds_changed_since_then": {"broken": {"Y–O": 6}, "made": {"Y–O": 7}}, "neighbours_Å": "O 1.96, O 2.06, O 2.13, O 2.20, O 2.57, O 2.60", "guest's_Bader_charge_e": 2.1, "cell's_moment_μB": 0, "lowest_empty_level": {"over_the_film's_valence_edge_eV": 2.24, "share_on_the_guest": 0.64}, "film's_strain_energy_eV": 4.99, "atoms_within_3.6_Å_of_the_guest_xyz": "O -1.53 0.92 0.82; O -1.35 -0.46 -1.49; O 0.82 -1.54 -1.23; O 1.30 1.70 0.53; O 1.44 -1.12 1.81; O -0.15 1.98 -1.68; Si -0.70 -1.91 -1.88; Si -2.91 0.07 0.99; Y 2.85 0.68 -0.97; Y -0.58 3.05 0.32; O 0.20 -3.18 1.02; Si 0.54 -2.40 2.40; O -2.65 -1.38 1.72; O -1.58 -2.97 -1.06"}, "hops": [{"top_eV": 4.35, "top_is": "the highest point of a pull or a band, as no saddle converged", "neighbours_at_the_top_Å": "O 1.92, O 1.97, O 1.97, O 2.26, O 2.54, O 2.56, O 2.73", "next_site_eV": 2.84, "neighbours_there_Å": "O 2.00, O 2.02, O 2.04, O 2.12, O 2.18, O 2.46", "guest_moves_Å": 3.1, "film's_largest_move_Å": 1.8, "lesser_sites_passed": 1}, {"top_eV": 3.2, "neighbours_at_the_top_Å": "O 2.00, O 2.01, O 2.05, O 2.24, O 2.25, O 2.42, O 2.69", "next_site_eV": 1.7, "neighbours_there_Å": "O 2.02, O 2.12, O 2.12, O 2.19, O 2.24, O 2.31, O 2.96", "guest_moves_Å": 2.4, "film's_largest_move_Å": 1.9, "lesser_sites_passed": 3}, {"top_eV": 3.98, "neighbours_at_the_top_Å": "O 1.99, O 2.07, O 2.08, O 2.23, O 2.33, O 2.50", "next_site_eV": 0.07, "neighbours_there_Å": "O 2.01, O 2.08, O 2.11, O 2.15, O 2.18, O 2.46", "guest_moves_Å": 5.3, "film's_largest_move_Å": 2.9, "lesser_sites_passed": 3}, {"top_eV": 2.62, "top_is": "the highest point of a pull or a band, as no saddle converged", "neighbours_at_the_top_Å": "O 2.06, O 2.07, O 2.09, O 2.23, O 2.40, O 2.59", "next_site_eV": 1.8, "neighbours_there_Å": "O 1.93, O 2.02, O 2.12, O 2.25, O 2.28", "guest_moves_Å": 2.3, "film's_largest_move_Å": 2.1, "lesser_sites_passed": 2}, {"top_eV": 4.39, "neighbours_at_the_top_Å": "O 2.05, O 2.15, O 2.16, O 2.24, O 2.35, O 2.37", "next_site_eV": 3.82, "neighbours_there_Å": "O 2.12, O 2.15, O 2.19, O 2.23, O 2.24, O 2.36, O 2.39, O 2.88", "guest_moves_Å": 2.4, "film's_largest_move_Å": 1.5}, {"neighbours_at_the_top_Å": "O 1.96, O 2.06, O 2.13, O 2.20, O 2.57, O 2.60", "next_site_eV": 0.94, "neighbours_there_Å": "O 1.98, O 1.99, O 2.06, O 2.08, O 2.32, O 2.60, O 2.89", "guest_moves_Å": 3.6, "film's_largest_move_Å": 1.3}], "film's_bonds_changed_at_the_end": {"broken": {"Y–O": 1}, "made": {"Y–O": 1}}, "lasting_change_in_the_film_eV": -0.65}}}, "doubts": ["Some of these results are doubtful; see the notes after them."], "notes_on_the_results": {"doubts": ["In cell 1 the guest leaves the film damaged, so a lower way probably exists, which may be a collective one."]}, "run_times": ["further relaxations at one charge, in r²SCAN at the searches' cutoff, in our DFT code, 2 runs (111 atoms): 69 to 73 s each on one H100.", "a stretch of the search for hops, in r²SCAN at the searches' cutoff, in our DFT code, 9 runs (111 atoms): 308 to 2,073 s each on one H100.", "searches for saddles and their ends with a learned potential, and not DFT, 6 runs (111 atoms): 338 to 799 s each on one shared H100.", "saddles from proposed paths, in r²SCAN at the searches' cutoff, in our DFT code, 3 runs (111 atoms): 114 to 205 s each on one H100.", "relaxations of the film with the guest taken out, in r²SCAN at the searches' cutoff, in our DFT code, 4 runs (110 atoms): 161 to 469 s each on 4 vCPUs (AMD EPYC 9755).", "single points in r²SCAN, with the search for lower states, in our DFT code, 10 runs (110 to 111 atoms): 149 to 820 s each on 8 vCPUs (AMD EPYC 9755).", "single points in r²SCAN, then r²SCAN+rVV10, then PBEsol, with the search for lower states, in our DFT code, 6 runs (111 atoms): 119 to 179 s each on 8 vCPUs (AMD EPYC 9755).", "single points in HSE06, then DD-PBE0, with the search for lower states, in our DFT code, 6 runs (111 atoms): 16 to 26 s each on one H100."]}